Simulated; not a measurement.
{"formula": "ScVO4", "space_group": "C2/m", "property": "elastic stiffness", "method": {"name": "r²SCAN, from the stresses under small strains with the atoms relaxed, at 0 K", "program": "dft", "known_error": "In our tests of r²SCAN on semiconductors and insulators without moments, the bulk modulus was typically 6% from the measured one (167 crystals), and the shear modulus 4%, mostly too high (57)."}, "notes": ["The remaining notes are on the crystal's structure and ground state.", "In our tests on thirteen oxides of pentavalent V, the gap in r²SCAN was from 13% narrower than the measured one to 30% wider, and more often wider."], "caution": "Some of these results are doubtful; see the notes after them.", "structure": {"cell": {"a": 12.41, "b": 3.727, "c": 6.857, "beta": 106.18}, "sites": [["Sc", "4i", 0.2007, 0, 0.301], ["V", "4i", 0.1008, 0, 0.7363], ["O", "4i", 0.0404, 0, 0.3367], ["O", "4i", 0.1392, 0, 0.9871], ["O", "4i", 0.2408, 0, 0.6367], ["O", "4i", 0.3753, 0, 0.2975]], "relaxed_in": "r²SCAN", "starting_structure": "a calculated one from the Open Quantum Materials Database"}, "values": {"bulk_modulus_GPa": null, "shear_modulus_GPa": null, "young_modulus_GPa": null, "poisson_ratio": null, "elastically_stable": null, "elastic_constants_GPa": null, "density_g_per_cm3": 3.49}, "measured": ["Measured on ScVO4 (I41/amd): density 3600 kg/m³.", "Measured on ScVO4 (I41/amd): density 3600 kg/m³, or 3.6 g/cm³."], "ground_state": {"method": "r²SCAN", "program": "dft", "energy_above_hull_meV_per_atom": 88, "magnetic_order": "none"}, "notes_on_the_results": {"notes": ["A strain of about 1% moves atoms by up to 0.15 Å, and that cell ends about 6 meV per atom below the relaxed crystal. So the crystal is unstable, or only a small barrier keeps it from a lower structure, and there are no reliable elastic constants. Atoms of the site V move furthest, one of them roughly along b, under the strain ε₂ = +1%, ε₄ = −1.5% (x along a and y in the plane of a and b).", "A linear fit to the stresses all the same gives, in GPa, C₁₁ = 258, C₁₂ = 125, C₁₃ = 75.0, C₂₂ = 188, C₂₃ = 84.3, C₃₃ = 60.9, C₄₄ = 18.2, C₅₅ = 44.8, C₆₆ = 29.6, C₁₅ = 4.2, C₂₅ = −4.2, C₃₅ = −0.5, C₄₆ = 7.4 (atoms relaxed under strains of about 1%, x along a and y in the plane of a and b). Hill's mean of those gives a bulk modulus of 86.8 GPa and a shear modulus of 26.9 GPa. These numbers may be far off, and don't count as results.", "That fit includes the lower structure's stress, so its numbers aren't this crystal's.", "The remaining notes are on the crystal's structure and ground state.", "The crystal lies 88 meV per atom above another structure of this formula, a measured one (COD 4501809) in space group I4_1/amd."]}, "run_times": {"this_property": ["r²SCAN relaxation in a fixed cell for the elastic constants, 8 runs (12 atoms, 135 k-points): from 10 s (6 steps) to 73 s (9 steps) on 16 vCPUs, summing to 3.7 min."]}}